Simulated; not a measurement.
{"formula": "Sr5Ge3", "space_group": "I4/mcm", "property": "surface energy and work function", "of": {"face": "(0 0 1)", "termination": "half a plane of Ge, with 2 Sr at 1.75 Å beneath it as cut"}, "method": {"name": "r²SCAN on a slab", "program": "dft", "known_error": "In our r²SCAN tests, work functions were 0.2 eV too low on average and up to 0.7 (37 faces of 16 crystals), and five elements' mean surface energies within 21% of measurement; compounds' are untested."}, "notes": ["The surface stress is rough: in our test on one face of a metal, it went from 0.8 to 1.9 N/m with the mesh and the thickness.", "The cut leaves half of one plane on each side, and a face that ends in a whole plane can have very different values.", "The cut breaks 15.0 Sr–Ge (3.47 to 3.95 Å) and 6.0 Sr–Sr (3.86 Å) bonds per nm², for the two new faces together.", "The slab is bare and stoichiometric. A learned potential (PET-OMat) chose its cut and starting positions, from which r²SCAN relaxed it. A reconstruction may have been missed, and no other thickness was tried."], "values": {"surface_energy_J_per_m2": 0.74, "work_function_eV": 3.55, "tensile_surface_stress_averaged_over_directions_N_per_m": -0.7, "outer_atoms_move_out_from_slab_middle_A": {"Ge": -0.74}}, "structure": {"cell": {"a": 8.159, "c": 15.805}, "sites": [["Sr", "4c", 0, 0, 0], ["Sr", "16l", 0.1797, 0.6797, 0.1393], ["Ge", "4a", 0, 0, 0.25], ["Ge", "8h", 0.387, 0.887, 0]], "relaxed_in": "r²SCAN", "starting_structure": "a measured one from the Crystallography Open Database", "slab": {"atoms": 32, "thickness_A": 15.8, "surface_cell": {"a": 8.16, "b": 8.16, "gamma": 90.0}}}, "ground_state": {"method": "r²SCAN", "program": "dft", "energy_above_hull_meV_per_atom": 7, "magnetic_order": "none"}, "notes_on_the_results": {"notes": ["Another cut of this face gives 0.82 J/m², as the mean of its two sides."]}, "run_times": {"this_property": ["The learned potential PET-OMat, first guess at the structure, which DFT may not use (16 atoms): 10 s on 4 vCPUs (AMD EPYC).", "The learned potential PET-OMat, screening and relaxations of candidate slabs, 3 runs (at most 112 atoms): from 50 s (1 face) to 3.7 min (14 faces) on 16 vCPUs, summing to 6.4 min.", "r²SCAN relaxation in a fixed cell, 6 runs (cell with vacuum): from 37 s (32 atoms, 25 k-points, 5 steps) to 3.2 min (64 atoms, 12 k-points, 8 steps) on 16 vCPUs (AMD EPYC), summing to 11 min.", "r²SCAN single point, 10 runs: from 36 s (16 atoms, 441 k-points) to 2.6 min (32 atoms, 42 k-points, cell with vacuum) on 16 vCPUs (AMD EPYC), summing to 14 min.", "Together these used 8.6 vCPU-hours.", "These runs were for 6 cuts of its faces together."]}}